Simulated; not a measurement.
{"formula": "Y5SiSe5", "space_group": "C2/m", "property": "orbital make-up of the electronic states", "method": {"name": "r²SCAN+rVV10, with Löwdin's projections of the states", "program": "our DFT code", "known_error": "In our tests on 61 crystals, our DFT code and VASP agreed within 0.05 eV on a centre and 1 point on a share nine times in ten, but another choice of orbitals often changes a share by 10 to 60% of itself, and typically moves a centre by 0.1 eV, or by 0.3 for an early metal's d and 0.7 for a metal's p."}, "notes": ["Our DFT code projects the states on free atoms' orbitals, made orthogonal by Löwdin's method, and our own script averages over energy, so counts and shares are approximate.", "A shell's centre is the mean energy of the middle 80% of its filled states, over all its element's atoms, and its marks are the means around their 10% and 90% points. Its count includes its share of the bonds, so a formally empty shell has one too.", "Energies are from the Fermi level, and states are counted down to −17 eV. A shell may have gaps between its marks, so its centre is a mean and needn't be a level. Weight in a distant band can pull a mark far out, and the centre too.", "Densities of states are of both spins, and are converged to about 5%, except beside narrow peaks and in dips. Those at the Fermi level are averaged over about 0.1 eV, so beside a steep edge they take in its tail.", "The rest of the states lies in shells that aren't named, such as most elements' outer s, or in no orbital, as between the atoms. Most metals' empty p shells aren't projected on, so their neighbours' counts and shares take in part of that weight.", "The d shell of Y is wide enough to take in part of the neighbours' states, so its weight in the filled states and at the Fermi level can be too high.", "These states are calculated without spin–orbit coupling, which would split Se 4p."], "values": {"filled_shells": {"Y 4d": {"electrons_per_atom": 1.9, "centre_eV": null, "lower_mark_eV": null, "upper_mark_eV": -1.1}, "Si 3p": {"electrons_per_atom": 3.3, "centre_eV": -1.94, "lower_mark_eV": -3.7, "upper_mark_eV": -1.4}, "Se 4p": {"electrons_per_atom": 4.7, "centre_eV": -4.02, "lower_mark_eV": -5.2, "upper_mark_eV": -2.7}}, "states_at_the_fermi_level_per_eV_per_atom": 0.2, "mean_states_per_eV_per_atom_in_ranges_from_the_fermi_level": {"−1.5 to 0 eV": 0.12, "−0.3 to 0 eV": 0.18, "0 to 0.3 eV": 0.24, "0 to 1.5 eV": 0.35}, "shares_at_the_fermi_level_percent": {"Y 4d": 83, "Se 4p": 8, "Si 3p": 4, "the rest": 4}, "states_at_the_fermi_level_per_eV_per_atom_of_its_element": {"Y 4d": 0.36, "Si 3p": 0.084, "Se 4p": 0.036}}, "structure": {"cell": {"a": 12.918, "b": 5.738, "c": 8.125, "beta": 108.43}, "sites": [["Y", "2a", 0, 0, 0], ["Y", "4i", 0.338, 0, 0.6701], ["Y", "4i", 0.3412, 0, 0.1703], ["Si", "2b", 0, 0.5, 0], ["Se", "2d", 0, 0.5, 0.5], ["Se", "4i", 0.1706, 0, 0.3345], ["Se", "4i", 0.1697, 0, 0.8357]], "relaxed_in": "r²SCAN+rVV10", "starting_structure": "a calculated one from the Alexandria database"}, "ground_state": {"method": "r²SCAN+rVV10", "program": "our DFT code", "energy_above_hull_meV_per_atom": 0, "magnetic_order": "none"}, "notes_on_the_results": {"notes": ["Part of Y 4d lies far down, among the s bands, which pull its lower mark down to −10.2 eV, and can pull its centre too, which comes out at −3.71 eV, so neither is given as a value.", "Within 1.5 eV of the Fermi level the density of states, per eV and atom and averaged over about 0.1 eV, is highest (0.57) at the upper end of that range. Unaveraged, it is under 0.002, as in a gap or a very light band, from about −1.05 to −0.80 eV."]}, "run_times": {"this_property": ["Our DFT code, r²SCAN+rVV10 single point with density of states (11 atoms, 245 k-points, 1,521-point k-mesh for the density of states): 76 s on 16 vCPUs (Intel Xeon)."]}}